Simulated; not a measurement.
{"series": "BH2N(C(CH3)(NCH3))(CH3)*, on the clean faces of conductors", "what_changes": "the face", "about": "These values are gathered from the members' own records, and the series may have further members that aren't given here. A pair of members is compared in the methods that have both. The methods disagree on it if two put it in opposite orders, each by more than any stated margin, and it's otherwise too close to tell if one is within that margin. Signs are counted likewise. A percentage is null where the mean size is within the margin. Agreement between methods doesn't show that they're right.", "quantities": [{"quantity": "the energy of BH2N(C(CH3)(NCH3))(CH3)(g) → BH2N(C(CH3)(NCH3))(CH3)*, in eV", "methods_and_checks": ["Plane-wave PAW DFT. rev-vdW-DF2 made the structures and vibrations, from starts that learned potentials proposed, and r²SCAN+rVV10, optB88-vdW and RPBE are single points on those structures. optB88-vdW is close kin to rev-vdW-DF2, so their agreement shows little, and RPBE has no dispersion, so it binds large fragments too weakly. A star marks what is adsorbed. Each fragment is alone in its cell on a clean face, where a film that grows is crowded and rough. Energies are electronic, with no zero-point energy unless they say so. Against 9 binding energies of H, O and small molecules on Ru, Rh and Ir, derived from measurements, the mean absolute error was 0.33 eV (29% of the mean size) in rev-vdW-DF2, 0.49 (43%) in r²SCAN+rVV10, 0.33 (29%) in optB88-vdW and 0.29 (25%) in RPBE. In rev-vdW-DF2, all of them were too strong. RPBE's error is mostly that of NH₃ and two alkanes, which it binds too weakly or not at all. In rev-vdW-DF2, 7 differences between them of over 0.2 eV (0.61 on average) were 25% off, and 100% had the right sign. So rev-vdW-DF2 missed our pass mark (0.2 eV and 25%, with differences under 50% off and 85% right in sign). Trends between faces are barely tested. No measured case had a halogen, a precursor or a large ligand, or was on Mo or a compound."], "members": [{"member": "Co(0001)", "rev-vdW-DF2": -2.39, "r²SCAN+rVV10": -2.73, "optB88-vdW": -2.33, "RPBE": -0.54}, {"member": "Cu(111)", "rev-vdW-DF2": -1.17, "r²SCAN+rVV10": -1.73, "optB88-vdW": -1.2, "RPBE": 0.42}, {"member": "Ir(111)", "note": "In DFT 4 of its 5 starts didn't stay whole, and the lowest of those became BN(C(CH3)(NCH3))(CH3)* + 2 H*, so this minimum may be a high and short-lived one, whose energy is no guide to how strongly the face binds it.", "rev-vdW-DF2": -2.9, "r²SCAN+rVV10": -3.53, "optB88-vdW": -2.72, "RPBE": -0.73}, {"member": "Ni(111)", "rev-vdW-DF2": -2.34, "r²SCAN+rVV10": -2.85, "optB88-vdW": -2.31, "RPBE": -0.52}, {"member": "Rh(111)", "rev-vdW-DF2": -2.81, "r²SCAN+rVV10": -3.41, "optB88-vdW": -2.69, "RPBE": -0.95}, {"member": "Ru(0001)", "rev-vdW-DF2": -3.47, "r²SCAN+rVV10": -4.02, "optB88-vdW": -3.26, "RPBE": -1.33}, {"member": "Ru(10-11)", "rev-vdW-DF2": -3.79, "r²SCAN+rVV10": -4.32, "optB88-vdW": -3.57, "RPBE": -1.63}, {"member": "Ru(10-15)", "rev-vdW-DF2": -3.63, "r²SCAN+rVV10": -4.11, "optB88-vdW": -3.42, "RPBE": -1.53}], "agreement": {"margin": 0.05, "all methods but RPBE": {"on_each_member's_sign": {"agree": 8, "disagree": 0}, "on_each_pair's_order": {"agree": 26, "disagree": 0, "too_close_to_tell": 2}}, "all methods": {"on_each_member's_sign": {"agree": 7, "disagree": 1}, "on_each_pair's_order": {"agree": 26, "disagree": 1, "too_close_to_tell": 1}}, "r²SCAN+rVV10 against rev-vdW-DF2": {"on_each_member's_sign": {"agree": 8, "disagree": 0}, "on_each_pair's_order": {"agree": 27, "disagree": 0, "too_close_to_tell": 1}, "mean_difference": -0.525, "mean_absolute_difference_as_percent_of_the_mean_size": 18.7, "mean_absolute_difference_in_changes_between_members_as_percent_of_their_mean_size": 10.0}, "optB88-vdW against rev-vdW-DF2": {"on_each_member's_sign": {"agree": 8, "disagree": 0}, "on_each_pair's_order": {"agree": 26, "disagree": 0, "too_close_to_tell": 2}, "mean_difference": 0.125, "mean_absolute_difference_as_percent_of_the_mean_size": 4.7, "mean_absolute_difference_in_changes_between_members_as_percent_of_their_mean_size": 11.2}, "RPBE against rev-vdW-DF2": {"on_each_member's_sign": {"agree": 7, "disagree": 1}, "on_each_pair's_order": {"agree": 26, "disagree": 1, "too_close_to_tell": 1}, "mean_difference": 1.96, "mean_absolute_difference_as_percent_of_the_mean_size": 69.7, "mean_absolute_difference_in_changes_between_members_as_percent_of_their_mean_size": 24.4}}}]}